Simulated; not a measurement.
{"formula": "Ca2BiVO6", "space_group": "Cmc2_1", "property": "point defect", "of": {"defect": "Ca vacancy"}, "method": {"name": "r²SCAN supercell at one k-point, searched from several starting structures in PBEsol, corrected for its size, and set against HSE06's band edges", "program": "VASP 6.6.1, with our DFT code for the band edges and the permittivity, and pydefect 0.10.1 for the correction", "known_error": "This sort of defect wasn't checked systematically, but donors' levels deeper than 0.1 eV were 0.4 eV from measured ones on average, and anion vacancies' 0.6 eV; formation energies were 0.5 eV off for Schottky and Frenkel pairs, nearly all in halides, and a like calculation of neutral oxygen vacancies was 0.8 eV off."}, "notes": ["Charges from +2 to −2 were calculated, in a supercell of 80 atoms whose images lie 10.5 Å apart. There, at one mean-value k-point, away from Γ, VASP relaxed 53 defect structures with PBEsol, and then, with r²SCAN, the best at each charge that the defect held. A relaxation stops, often at its first step in the second functional, once it is predicted to gain under 4 meV more in the first or 8 meV in the second, and that gain is counted. One that runs out of steps may have up to 50 meV left. The size correction (after Kumagai and Oba) uses a static permittivity of 9.9 to 15.7 by axis.", "Only the nearest neighbours are listed, so longer bonds may be left out."], "caution": "Some of these results are doubtful; see the notes after them.", "structure": {"cell": {"a": 8.877, "b": 11.937, "c": 5.545}, "sites": [["Ca", "8b", 0.1965, 0.1064, 0], ["Bi", "4a", 0, 0.4099, 0.0139], ["V", "4a", 0, 0.1836, 0.4523], ["O", "4a", 0, 0.0534, 0.3216], ["O", "4a", 0, 0.1825, 0.7621], ["O", "8b", 0.1525, 0.496, 0.7532], ["O", "8b", 0.1559, 0.2475, 0.3343]], "relaxed_in": "r²SCAN", "starting_structure": "a calculated one from the Materials Project"}, "values": {"stable_charges": null, "transition_levels": null, "formation_energy_with_fermi_level_at_valence_band_top_eV": null, "formation_energy_with_fermi_level_in_mid_gap_eV": null}, "ground_state": {"method": "r²SCAN", "program": "our DFT code", "energy_above_hull_meV_per_atom": 0, "magnetic_order": "none"}, "notes_on_the_results": {"notes": ["The band edges are HSE06's, by our DFT code, 4.2 eV apart. Aligned by the mean electrostatic potential, HSE06's valence-band top lies 0.43 eV below r²SCAN's, and its conduction-band bottom 0.55 eV above r²SCAN's, whose gap is 3.22 eV with the supercell's settings. These values leave out spin–orbit coupling, which hardly changes the ground state's gap. Unless it is said below, a deep level stays put while those edges move, so its depth changes by that edge's shift.", "The defect's levels aren't settled, since at a charge of +2 a run didn't finish or didn't settle.", "The study goes on without counting those runs of the defect, so none of the numbers below is settled. That leaves no calculated state at a charge of +2, though one there may be stable. It may lie far lower, so any formation energy below may be far too high, and any charge beyond those that were calculated is a guess. As the Fermi level rises through the gap, the defect's charge goes from +1 to −1, then −2. (+1/−1) isn't settled: it comes out 0.59 eV above the valence-band top and 3.61 eV below the conduction-band bottom, but would move towards the trapped hole's level by as much as that one is too deep, divided by its change of charge. The crossing (+1/−2) doesn't depend on that, and lies 0.80 eV above the valence-band top. (−1/−2) lies 1.23 eV above the valence-band top and 2.98 eV below the conduction-band bottom: its hole traps itself on and around one Bi (one with 4 O neighbours). That comes from the closed shell's own orbital, counted from the band edge, which avoids the self-interaction that spreads such a carrier. This level moves with that edge, so HSE06's shift is no part of its depth. In our tests a carrier that spreads this far over its neighbours came out 0.2 to 0.3 eV too deep in a cell of the usual size.", "At a charge of −2, its 7 nearest O (at first 2.29 to 2.77 Å away) move about 0.2 Å outwards. At a charge of +1, with one unpaired electron and 93% of the atoms' spin on two O, one O atom nearby moves 1.4 Å, and then has 1 O at 1.33 Å. At a charge of −1 the defect has the trapped hole. 26% of its orbital is on one Bi, with 50% in all on four O nearby. The Bi's 4 bonds to O, of 2.15 to 2.26 Å, shorten by between 0.03 and 0.08 Å. Farther out, one O at 2.95 Å moves most, by 0.21 Å inwards.", "Formation energy, not settled: 1.12 eV with the Fermi level in mid-gap (2.92 eV at the valence-band top and −3.08 eV at the conduction-band bottom), under the conditions of growth that favour the defect most, with a chemical potential, counted from the element at 0 K, of −5.75 eV for Ca, in equilibrium with O₂ gas at 1000 K and 1 bar and solid CaBiVO₅ from the Materials Project. Under the conditions that favour it least, it costs 1.81 eV more. Where the energy is below zero, the defect would form until it had moved the Fermi level.", "At a charge of −1 the defect can capture an electron from the conduction-band bottom, which frees 2.98 eV. Its luminescence isn't settled, since its levels aren't, so these numbers are only for information. The atoms then move, by 2.6 amu^½ Å in mass-weighted distance, and give 0.64 eV to phonons, so the emission peaks at 2.33 eV. Of that relaxation, 0.27 eV is the correction for the cell's size, mostly for the ions' polarisation beyond it. The motion and its forces are only those within the cell. By the forces that set off that motion, the phonons' mean energy is 59 meV, and so the Huang–Rhys factor is 11. That makes the band 0.46 eV wide at half its height in the cold, and 0.51 eV at 300 K. The two states' parabolas cross 2.1 eV up, which is the classical barrier to capture without light. Any error in HSE06's gap passes into these energies.", "At a charge of 0 at least one starting structure didn't settle, or rearranged the whole cell, and is left out. At a charge of 0 or above, the vacancy's holes can bond the anions around it in many ways. So further starting structures brought those anions together, or moved one towards the empty site. The most promising new structures, if any, were also relaxed in r²SCAN, and count where it finds them clearly lower. A still lower one isn't ruled out.", "The remaining notes are on the crystal's structure and ground state.", "Without spin–orbit coupling, a wide gap in r²SCAN of an oxide of Bi is typically within about 10% of the measured edge of absorption."]}, "run_times": {"this_property": ["Our DFT code, r²SCAN single point (20 atoms, 36 k-points): 10 s on 4 vCPUs (AMD EPYC 9R45).", "Our DFT code, HSE06 single point with band energies (20 atoms, 36 k-points, bands at 4 k-points): 1.8 min on 16 vCPUs (AMD EPYC).", "Our DFT code, r²SCAN single point with band energies (20 atoms, 64 k-points, bands at 4 k-points): 21 s on 4 vCPUs (Intel Xeon 6975P-C).", "Our DFT code, r²SCAN DFPT Γ-point phonons, permittivity and Born charges with their ground state (20 atoms, 36 k-points, further k-points of its own for the field's response): 6 s on one H100 GPU.", "pydefect, finite-size charge corrections, 46 runs: 2 to 8 s each on 4 vCPUs, summing to 2.2 min.", "Its runs, timed or not, include those on the perfect crystal, and any on an element, but not those behind its hull of competing phases."]}}